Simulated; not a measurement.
{"formula": "Cr3Pd12Al", "space_group": "P4/mmm", "property": "orbital make-up of the electronic states", "method": {"name": "r²SCAN, with Löwdin's projections of the states", "program": "our DFT code", "known_error": "In our tests on 61 crystals, our DFT code and VASP agreed within 0.05 eV on a centre and 1 point on a share nine times in ten, but another choice of orbitals often changes a share by 10 to 60% of itself, and typically moves a centre by 0.1 eV, or by 0.3 for an early metal's d and 0.7 for a metal's p."}, "notes": ["Our DFT code projects the states on free atoms' orbitals, made orthogonal by Löwdin's method, and our own script averages over energy, so counts and shares are approximate.", "A shell's centre is the mean energy of the middle 80% of its filled states, over all its element's atoms, and its marks are the means around their 10% and 90% points. Its count includes its share of the bonds, so a formally empty shell has one too.", "Energies are from the Fermi level, and states are counted down to −12 eV, or −17 for Cr 3d and Al 3p. A shell may have gaps between its marks, so its centre is a mean and needn't be a level. Weight in a distant band can pull a mark far out, and the centre too.", "Densities of states are of both spins, and are converged to about 5%, except beside narrow peaks and in dips. Those at the Fermi level are averaged over about 0.1 eV, so beside a steep edge they take in its tail.", "The rest of the states lies in shells that aren't named, such as most elements' outer s, or in no orbital, as between the atoms. Most metals' empty p shells aren't projected on, so their neighbours' counts and shares take in part of that weight.", "The remaining notes are on the crystal's structure and ground state.", "r²SCAN puts the magnetic metals Cr, Fe and Co too low in energy beside many of their compounds, so one that has been made can seem unstable, most of all where that element is among its competing phases.", "r²SCAN can give a metal moments that are too large, or that the real one lacks, and can choose the wrong order."], "structure": {"cell": {"a": 3.894, "c": 15.486}, "sites": [["Cr", "1a", 0, 0, 0], ["Cr", "2g", 0, 0, 0.2503], ["Pd", "1c", 0.5, 0.5, 0], ["Pd", "1d", 0.5, 0.5, 0.5], ["Pd", "2h", 0.5, 0.5, 0.2512], ["Pd", "4i", 0, 0.5, 0.1255], ["Pd", "4i", 0, 0.5, 0.3774], ["Al", "1b", 0, 0, 0.5]], "relaxed_in": "r²SCAN", "starting_structure": "a calculated one from the Alexandria database"}, "values": {"filled_shells": {"Cr 3d": {"electrons_per_atom": 4.8, "centre_eV": -1.83, "lower_mark_eV": -4.3, "upper_mark_eV": -0.3}, "Pd 4d": {"electrons_per_atom": 9.3, "centre_eV": -2.83, "lower_mark_eV": -4.7, "upper_mark_eV": -0.8}, "Al 3p": {"electrons_per_atom": 1.9, "centre_eV": -4.01, "lower_mark_eV": -5.8, "upper_mark_eV": -1.3}}, "states_at_the_fermi_level_per_eV_per_atom": 1.17, "mean_states_per_eV_per_atom_in_ranges_from_the_fermi_level": {"−1.5 to 0 eV": 1.31, "−0.3 to 0 eV": 1.36, "0 to 0.3 eV": 0.73, "0 to 1.5 eV": 0.41}, "shares_at_the_fermi_level_percent": {"Pd 4d": 66, "Cr 3d": 26, "Al 3p": 1, "the rest": 8}, "states_at_the_fermi_level_per_eV_per_atom_of_its_element": {"Cr 3d": 1.6, "Pd 4d": 1.02, "Al 3p": 0.18}}, "ground_state": {"method": "r²SCAN", "program": "our DFT code", "energy_above_hull_meV_per_atom": 12, "magnetic_order": "antiferromagnetic"}, "notes_on_the_results": {"notes": ["Within 1.5 eV of the Fermi level the density of states, per eV and atom and averaged over about 0.1 eV, is highest (1.78) at the lower end of that range. Within 1.5 eV of the Fermi level it is lowest (0.18) at the upper end of that range."]}, "run_times": {"this_property": ["Our DFT code, r²SCAN single point with density of states (32 atoms, 147 k-points, 720-point k-mesh for the density of states, spin-polarised): 7.8 min on 16 vCPUs (Intel Xeon)."]}}